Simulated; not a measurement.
{"series": "On fluorinated β-Ga₂O₃(010), with 11.6 F per nm², a compound of Al hands one CH₃ to one Ga atom, and leaves with one of the surface's halogen atoms", "what_changes": "the ligands that stay", "about": "These values are gathered from the members' own records, and the series may have further members that aren't given here. A pair of members is compared in the methods that have both. The methods disagree on it if two put it in opposite orders, each by more than any stated margin, and it's otherwise too close to tell if one is within that margin. Signs are counted likewise. A percentage is null where the mean size is within the margin. Agreement between methods doesn't show that they're right.", "quantities": [{"quantity": "the adsorption energy, in eV", "methods_and_checks": ["A model of a step in thermal atomic layer etching. Materials and reagents are varied systematically, so this pair needn't be a known or workable etch. A star marks what is bound to the surface. Each gas is the one written molecule, though some would condense or form dimers, as those of Al and Ga do strongly. Plane-wave PAW DFT on slabs in the DFT code, with no zero-point terms. A learned potential proposed the structures, r²SCAN+rVV10 converged them, and any other method is a single point on those. This sort missed our check against the temperatures at which chlorosilanes begin to exchange Cl for F on fluoride powders, which tests only an order. Over 14 cases, the path's highest point over the free reagent in r²SCAN+rVV10 put 16 of 22 like pairs (73%) in the measured order, where the mark was 75% and chance gives 50%. No other reagent or sort of surface was tested. Si(CH₃)₄, which doesn't react, lay above SiCl₄ on 5 of the 5 fluorides that have both values, where the mark was 5 of 6. No single step's measured barrier was found. RPBE has no dispersion term, so can put a state that dispersion binds, as it does a large adsorbed molecule, far too high. The methods' agreement is therefore also counted without it. A search with twice the effort and another seed led DFT to a highest saddle or a product over 0.1 eV lower in 8 of 28 repeated cases (by up to 1.19 eV), and to another sort of outcome in 3. On bare oxides alone, it found a lower one in 4 of 7. "], "members": [{"member": "Al(CH₃)₃", "note": "F* + Al(CH₃)₃ → CH₃* + AlF(CH₃)₂. The gas is bound as an adduct, by its Al to the surface's F. A ligand has all but passed to the surface. It's on the prepared surface, which can rebuild to a lower form. Its own record lists a doubt.", "r²SCAN+rVV10": -2.4, "HSE06-D3(BJ)": -2.41, "rev-vdW-DF2": -2.13, "RPBE": -1.32, "ωB97M-V": -2.32}, {"member": "AlCl(CH₃)₂", "note": "F* + AlCl(CH₃)₂ → CH₃* + AlFCl(CH₃). The gas is bound as an adduct, by its Al to the surface's F. It's on the prepared surface, which can rebuild to a lower form. Its own record lists a doubt. Its path starts with one bond already parted, for which no saddle was located.", "r²SCAN+rVV10": -2.44, "HSE06-D3(BJ)": -2.31, "rev-vdW-DF2": -2.02, "RPBE": -0.79, "ωB97M-V": -2.34}], "agreement": {"margin": 0.03, "all methods but RPBE": {"on_each_member's_sign": {"agree": 2, "disagree": 0}, "on_each_pair's_order": {"agree": 0, "disagree": 1}}, "all methods": {"on_each_member's_sign": {"agree": 2, "disagree": 0}, "on_each_pair's_order": {"agree": 0, "disagree": 1}}, "HSE06-D3(BJ) against r²SCAN+rVV10": {"on_each_member's_sign": {"agree": 2, "disagree": 0}, "on_each_pair's_order": {"agree": 0, "disagree": 1}, "mean_difference": 0.06, "mean_absolute_difference_as_percent_of_the_mean_size": 2.9, "mean_absolute_difference_in_changes_between_members_as_percent_of_their_mean_size": 350.0}, "rev-vdW-DF2 against r²SCAN+rVV10": {"on_each_member's_sign": {"agree": 2, "disagree": 0}, "on_each_pair's_order": {"agree": 0, "disagree": 1}, "mean_difference": 0.345, "mean_absolute_difference_as_percent_of_the_mean_size": 14.3, "mean_absolute_difference_in_changes_between_members_as_percent_of_their_mean_size": 375.0}, "ωB97M-V against r²SCAN+rVV10": {"on_each_member's_sign": {"agree": 2, "disagree": 0}, "on_each_pair's_order": {"agree": 0, "disagree": 0, "too_close_to_tell": 1}, "mean_difference": 0.09, "mean_absolute_difference_as_percent_of_the_mean_size": 3.7, "mean_absolute_difference_in_changes_between_members_as_percent_of_their_mean_size": 50.0}, "RPBE against r²SCAN+rVV10": {"on_each_member's_sign": {"agree": 2, "disagree": 0}, "on_each_pair's_order": {"agree": 0, "disagree": 1}, "mean_difference": 1.36, "mean_absolute_difference_as_percent_of_the_mean_size": 56.4, "mean_absolute_difference_in_changes_between_members_as_percent_of_their_mean_size": 1425.0}}}, {"quantity": "the reaction energy, in eV", "methods_and_checks": ["A model of a step in thermal atomic layer etching. Materials and reagents are varied systematically, so this pair needn't be a known or workable etch. A star marks what is bound to the surface. Each gas is the one written molecule, though some would condense or form dimers, as those of Al and Ga do strongly. Plane-wave PAW DFT on slabs in the DFT code, with no zero-point terms. A learned potential proposed the structures, r²SCAN+rVV10 converged them, and any other method is a single point on those. This sort missed our check against the temperatures at which chlorosilanes begin to exchange Cl for F on fluoride powders, which tests only an order. Over 14 cases, the path's highest point over the free reagent in r²SCAN+rVV10 put 16 of 22 like pairs (73%) in the measured order, where the mark was 75% and chance gives 50%. No other reagent or sort of surface was tested. Si(CH₃)₄, which doesn't react, lay above SiCl₄ on 5 of the 5 fluorides that have both values, where the mark was 5 of 6. No single step's measured barrier was found. RPBE has no dispersion term, so can put a state that dispersion binds, as it does a large adsorbed molecule, far too high. The methods' agreement is therefore also counted without it. A search with twice the effort and another seed led DFT to a highest saddle or a product over 0.1 eV lower in 8 of 28 repeated cases (by up to 1.19 eV), and to another sort of outcome in 3. On bare oxides alone, it found a lower one in 4 of 7. "], "members": [{"member": "Al(CH₃)₃", "note": "F* + Al(CH₃)₃ → CH₃* + AlF(CH₃)₂. It's on the prepared surface, which can rebuild to a lower form. Its own record lists a doubt.", "r²SCAN+rVV10": -1.12, "HSE06-D3(BJ)": -1.35, "rev-vdW-DF2": -1.34, "RPBE": -1.49, "ωB97M-V": -1.11}, {"member": "AlCl(CH₃)₂", "note": "F* + AlCl(CH₃)₂ → CH₃* + AlFCl(CH₃). It's on the prepared surface, which can rebuild to a lower form. Its own record lists a doubt.", "r²SCAN+rVV10": -0.96, "HSE06-D3(BJ)": -1.19, "rev-vdW-DF2": -1.17, "RPBE": -1.32, "ωB97M-V": -0.95}], "agreement": {"margin": 0.03, "all methods but RPBE": {"on_each_member's_sign": {"agree": 2, "disagree": 0}, "on_each_pair's_order": {"agree": 1, "disagree": 0}}, "all methods": {"on_each_member's_sign": {"agree": 2, "disagree": 0}, "on_each_pair's_order": {"agree": 1, "disagree": 0}}, "HSE06-D3(BJ) against r²SCAN+rVV10": {"on_each_member's_sign": {"agree": 2, "disagree": 0}, "on_each_pair's_order": {"agree": 1, "disagree": 0}, "mean_difference": -0.23, "mean_absolute_difference_as_percent_of_the_mean_size": 22.1, "mean_absolute_difference_in_changes_between_members_as_percent_of_their_mean_size": 0.0}, "rev-vdW-DF2 against r²SCAN+rVV10": {"on_each_member's_sign": {"agree": 2, "disagree": 0}, "on_each_pair's_order": {"agree": 1, "disagree": 0}, "mean_difference": -0.215, "mean_absolute_difference_as_percent_of_the_mean_size": 20.7, "mean_absolute_difference_in_changes_between_members_as_percent_of_their_mean_size": 6.2}, "ωB97M-V against r²SCAN+rVV10": {"on_each_member's_sign": {"agree": 2, "disagree": 0}, "on_each_pair's_order": {"agree": 1, "disagree": 0}, "mean_difference": 0.01, "mean_absolute_difference_as_percent_of_the_mean_size": 1.0, "mean_absolute_difference_in_changes_between_members_as_percent_of_their_mean_size": 0.0}, "RPBE against r²SCAN+rVV10": {"on_each_member's_sign": {"agree": 2, "disagree": 0}, "on_each_pair's_order": {"agree": 1, "disagree": 0}, "mean_difference": -0.365, "mean_absolute_difference_as_percent_of_the_mean_size": 35.1, "mean_absolute_difference_in_changes_between_members_as_percent_of_their_mean_size": 6.2}}}]}